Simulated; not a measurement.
{"material": "amorphous Si₆₉Mg₃₁ oxynitride with 50% N", "nominal_atomic_percent": {"Mg": 13.18, "N": 28.74, "O": 28.74, "Si": 29.34}, "how_its_cells_were_made": "The learned potential PET-MAD-S 1.6 cooled 6 melts of about 100 atoms (starting temperature 3700 to 4300 K) at 82 to 94 K/ps, with its pressure corrected to DFT's, to 45% of their starting temperature, and then to 300 K in a few ps. VASP, in r²SCAN+rVV10 without spin, then relaxed each glass's atoms and volume at 0 K. Springs kept the hot anions from pairing. So fast a quench leaves more disorder than a real glass has, and the composition may really crystallise or unmix.", "cell": "Number 3 of 6. One cell's values scatter about the glass's.", "atoms_in_the_cell": {"Mg": 13, "N": 28, "O": 29, "Si": 29}, "structure": {"method": "A learned potential's quench, last relaxed in r²SCAN+rVV10 by our DFT code.", "cubic_cell_side_angstrom": 10.338, "positions_angstrom": {"Mg": [[5.79, 1.65, 9.27], [6.85, 8.89, 10.12], [1.81, 8.96, 6.67], [8.76, 10.05, 4.58], [4.72, 1.19, 5.18], [9.27, 3.98, 9.19], [2.01, 3.9, 9.46], [9.25, 5.14, 5.88], [1.7, 3.68, 2.87], [1.82, 3.83, 6.37], [2.26, 8.2, 10.06], [6.88, 6.15, 7.74], [7.13, 2.52, 3.8]], "N": [[9.69, 7.78, 8.04], [6.03, 5.6, 4.11], [7.3, 1.96, 0.27], [3.5, 10.03, 7.29], [5.87, 4.35, 6.81], [7.4, 8.34, 3.87], [0.05, 1.09, 4.53], [1.98, 7.42, 8.22], [10.11, 8.61, 5.4], [2.15, 9.54, 4.46], [7.9, 6.8, 6.09], [2.9, 3.33, 0.98], [7.2, 1.79, 7.61], [8.24, 3.13, 5.4], [8.48, 10.09, 9.24], [2.07, 2.15, 8.39], [6.02, 9.9, 8.52], [0.27, 3.88, 4.4], [4.47, 5.73, 1.32], [9.89, 2.12, 9.49], [6.02, 9.42, 1.59], [0.45, 5.35, 9.53], [2.7, 1.75, 5.68], [8.42, 3.4, 2.53], [1.83, 6.86, 1.11], [5.86, 3.77, 1.79], [3.28, 4.93, 7.93], [4.04, 8.97, 9.93]], "O": [[1.54, 0.72, 1.01], [0.44, 10.32, 7.88], [4.89, 9.74, 4.12], [0.23, 4.84, 1.95], [3.29, 9.38, 2.05], [4.72, 7.48, 7.83], [1.33, 6.92, 4.15], [8.22, 4.47, 7.69], [0.33, 9.0, 2.61], [3.68, 7.35, 3.43], [9.33, 6.85, 0.85], [9.29, 0.44, 1.31], [2.72, 5.25, 3.17], [8.8, 5.83, 3.88], [3.6, 4.85, 5.25], [4.22, 1.07, 0.87], [7.09, 0.59, 3.82], [7.19, 6.98, 9.57], [0.09, 2.56, 6.81], [8.09, 9.58, 6.61], [0.57, 5.48, 6.86], [3.06, 7.09, 5.94], [2.47, 1.75, 3.08], [4.49, 2.26, 7.62], [7.02, 6.35, 1.83], [5.36, 2.93, 4.6], [0.45, 9.09, 10.26], [5.05, 3.73, 9.56], [7.95, 4.62, 0.17]], "Si": [[0.78, 8.44, 4.11], [2.8, 1.67, 1.42], [8.93, 8.09, 6.47], [7.46, 6.77, 4.41], [0.34, 10.0, 1.33], [3.08, 6.36, 2.01], [7.43, 3.26, 6.88], [9.48, 4.48, 3.19], [2.81, 6.24, 4.56], [7.88, 6.24, 0.47], [4.47, 4.04, 0.79], [0.41, 6.01, 0.78], [3.53, 9.03, 3.6], [5.84, 5.4, 2.39], [3.09, 1.33, 7.32], [0.49, 1.66, 8.19], [9.91, 9.27, 8.85], [7.43, 3.33, 1.19], [4.61, 3.9, 7.94], [9.85, 2.54, 5.21], [4.54, 9.15, 8.33], [1.74, 0.97, 4.5], [6.45, 9.53, 3.22], [0.58, 6.46, 8.17], [4.5, 9.74, 0.97], [3.32, 6.62, 7.54], [7.43, 0.15, 7.83], [5.22, 4.45, 5.16], [8.73, 1.18, 10.27]]}}, "density": {"method": "The volume that VASP's r²SCAN+rVV10 gave after the learned potential's quench.", "known_error": "It was 4% from the measured density (root mean square) in 45 oxide glasses and dense films.", "g_per_cm3": 2.99}, "thermal_conductivity": {"method": "Calculated by the harmonic theory of Allen and Feldman, in r²SCAN+rVV10 without spin, by our plane-wave PAW DFT code. That relaxed the cell's atoms again at its volume, to 0.003 eV/Å, and found its force constants by perturbation theory, at 500 eV and Γ. They were interpolated to 4×4×4 wavevectors, with the long-ranged forces of the Born charges. A mode's diffusivity sums its couplings to the others by the heat flux, and we gave that sum's delta function a Gaussian's standard deviation of 1.6 meV, which is four spacings of the lower half of the modes. The modes have Bose–Einstein statistics, and the structure is frozen at every temperature. Anharmonicity, the long free paths of sound waves, any electrons' heat and a film's interfaces are left out.", "known_error": "It usually reads low, and it failed its check on films. For about 55 bulk oxide glasses at room temperature, it gave a median 0.8 of the measured value, and 0.65 to 1.1 for eight in ten. About a quarter of those were measured as diffusivities, which we multiplied by our own heat capacities. For 19 oxide and nitride films the median was 0.8 too, but that range was 0.5 to 1.6, and it predicted the changes between one laboratory's films no better than assuming none. In–Zn and In–Ga–Zn oxides read 0.45 to 0.75, and no oxide of Hf or Zr could be checked. Other temperatures are nearly unchecked, and the cold values can be much lower still, as Si₃N₄'s was at 100 K.", "cautions": ["Some of these results are doubtful; see the notes after them."], "at_300_k_w_per_m_k": 1.26, "along_x_y_and_z_at_300_k_w_per_m_k": [1.21, 1.24, 1.34], "by_temperature_w_per_m_k": {"100 K": 0.51, "150 K": 0.79, "200 K": 0.997, "250 K": 1.15, "300 K": 1.26, "400 K": 1.41, "500 K": 1.5, "600 K": 1.56}, "notes_on_the_results": {"cautions": ["In this cell, halving or doubling the Gaussian changes the value at 100 K by 13%."]}}, "dielectric_response": {"method": "Perturbation theory in r²SCAN+rVV10 by our DFT code, on a shifted 2×2×2 mesh, with the ions' part from the harmonic modes at Γ. One soft mode can dominate that part in a cell.", "known_error": "These weren't themselves checked against measurements. In 356 oxide cells both constants were a median 2% above those of a method in VASP, whose static constant erred by about 25% against measured oxides. That one was 1.6 to 1.8 times too high for five of nine films with much La or Zr, and only 0.4 to 0.6 of the four highest measured constants, those of Nb₂O₅, SrTa₂O₆, LaLuO₃ and a bismuth borate.", "electronic_dielectric_constant": 3.34, "static_dielectric_constant": 8.23, "mean_born_charges_e": {"Mg": 2.08, "N": -2.28, "O": -1.96, "Si": 3.23}}, "run_times": ["r²SCAN+rVV10 relaxation, perturbation theory with a field and Allen–Feldman sums in our DFT code (99 atoms): 408 s on 16 vCPUs (AMD EPYC)."]}